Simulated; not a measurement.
{"formula": "CsTmZnSe3", "space_group": "Cmcm", "property": "point defect", "of": {"defect": "Zn vacancy"}, "method": {"name": "r²SCAN+rVV10 supercell at one k-point, searched from several starting structures in PBEsol, corrected for its size, and set against HSE06's band edges", "program": "VASP 6.6.1, with our DFT code for the band edges and the permittivity, and pydefect 0.10.1 for the correction", "known_error": "This sort of defect wasn't checked systematically, but donors' levels deeper than 0.1 eV were 0.4 eV from measured ones on average, and anion vacancies' 0.6 eV, and localised holes were up to 0.8 eV too deep; formation energies were 0.5 eV off for Schottky and Frenkel pairs, nearly all in halides, and a like calculation of neutral oxygen vacancies was 0.8 eV off."}, "notes": ["Charges from +2 to −2 were calculated, in a supercell of 48 atoms whose images lie 10.0 Å apart. There, at one mean-value k-point, away from Γ, VASP relaxed 31 defect structures with PBEsol, and then, with r²SCAN+rVV10, the best at each charge that the defect held. A relaxation stops, often at its first step in the second functional, once it is predicted to gain under 4 meV more in the first or 8 meV in the second, and that gain is counted. One that runs out of steps may have up to 50 meV left. The size correction (after Kumagai and Oba) uses a static permittivity of 6.7 to 12.2 by axis.", "The competing phases have Tm only as trivalent, so a real phase with another valence could raise the defect's least cost.", "At a charge of 0 or above, the vacancy's holes can bond the anions around it in many ways. So further starting structures brought those anions together, or moved one towards the empty site. The most promising new structures, if any, were also relaxed in r²SCAN+rVV10, and count where it finds them clearly lower. A still lower one isn't ruled out.", "The remaining notes are on the crystal's structure and ground state.", "Tm is calculated as trivalent, with its 4f electrons held in the core, so their moment and levels are left out. Its PAW file is pslibrary's, regenerated with an added f projector that was set by agreement with VASP.", "Tm's empty 4f level may really lie below the conduction band, and narrow the gap.", "The gap in r²SCAN+rVV10 is usually too narrow, unless a real 4f level lies inside it."], "caution": "Some of these results are doubtful; see the notes after them.", "values": {"host_band_gap_eV": 3.07, "stable_charges": [2, 0, -1, -2], "further_charges_may_be_stable": true, "transition_levels": [{"charges": "+2/0", "above_valence_band_eV": 0.18, "below_conduction_band_eV": 2.89}, {"charges": "0/-1", "above_valence_band_eV": null, "below_conduction_band_eV": null}, {"charges": "-1/-2", "above_valence_band_eV": 1.09, "below_conduction_band_eV": 1.97, "kind": "hole localised at the defect"}], "formation_energy_with_fermi_level_at_valence_band_top_eV": {"+2": 1.15, "0": 1.51, "-1": 1.91, "-2": 3.0}, "formation_energy_with_fermi_level_in_mid_gap_eV": -0.07, "growth_for_these_energies": {"favours_the_defect": "most", "chemical_potentials_from_elements_at_0_K_eV": {"Zn": -1.81}, "in_equilibrium_with": ["solid CsTmSe₂ (structure by analogy)", "solid Cs₂Se₅ from the Materials Project", "solid CsTm₃Se₅ (structure by analogy)"]}, "opposite_growth": {"chemical_potentials_from_elements_at_0_K_eV": {"Zn": 0.0}, "in_equilibrium_with": ["elemental Zn"], "adds_to_formation_energy_eV": 1.81}, "unpaired_electrons": {"+2": 0, "0": 0, "-1": 1, "-2": 0}, "capture_of_a_carrier": {"charge_before": -1, "captures": "electron", "zero_phonon_line_eV": 1.97, "relaxation_energy_eV": 0.6, "mean_phonon_energy_meV": 15, "huang_rhys_factor": 39.8, "classical_barrier_to_nonradiative_capture_eV": 0.79, "emission_peak_if_radiative_eV": 1.38, "emission_width_at_300_K_eV": 0.42}}, "structure": {"cell": {"a": 4.08, "b": 15.806, "c": 10.761}, "sites": [["Cs", "4c", 0, 0.2583, 0.25], ["Tm", "4a", 0, 0, 0], ["Zn", "4c", 0, 0.5407, 0.25], ["Se", "4c", 0, 0.946, 0.25], ["Se", "8f", 0, 0.3822, 0.5556]], "relaxed_in": "r²SCAN+rVV10", "starting_structure": "a measured one from the Crystallography Open Database"}, "ground_state": {"method": "r²SCAN+rVV10", "program": "our DFT code", "energy_above_hull_meV_per_atom": 0, "magnetic_order_without_4f_moments": "none"}, "notes_on_the_results": {"notes": ["Aligned by the mean electrostatic potential, HSE06's valence-band top lies 0.29 eV below r²SCAN+rVV10's, and its conduction-band bottom 0.19 eV above r²SCAN+rVV10's, whose gap is 2.59 eV with the supercell's settings. The 4f electrons of Tm are held in the core, so any band edge, level or trapping that they would bring is left out. Unless it is said below, a deep level stays put while those edges move, so its depth changes by that edge's shift.", "The level (+2/0) is where those two charges cross, but the charge +1 may be stable between them, since its electron might trap itself in so polar a crystal, and no distortion that would trap it was calculated. The charge of 0 may not be stable at all, since the state at a charge of +1 may lie lower. The level (0/−1) isn't settled, since if the localised hole comes out too deep, it comes out too near the valence band. The crossing (0/−2) doesn't depend on that, and lies 0.75 eV above the valence-band top. At the level (−1/−2) the hole is localised on a single Se (one with 3 Cs and 2 Tm neighbours). Its energy is taken from the orbital that it empties, in the distorted cell with that orbital filled, since r²SCAN would spread it out, and moves with the valence-band top from r²SCAN to HSE06.", "At a charge of −2, its 4 nearest Se (at first 2.42 to 2.53 Å away) move about 0.1 Å outwards. At a charge of 0, its 4 nearest Se (at first 2.42 to 2.53 Å away) move by up to 0.4 Å outwards and 0.9 Å inwards, and two Se have formed a bond of 2.43 Å. At a charge of +2, one Se atom nearby moves 2.7 Å, into the empty site, and then has 3 Se at 2.41 to 2.64 Å. At a charge of −1 the defect has the localised hole. 69% of its orbital is on one Se, with 8% on another Se nearby. The first Se's 2 bonds to Tm, of 2.72 Å, lengthen by 0.13 Å, and its 3 bonds to Cs, of 3.58 to 3.68 Å, lengthen by between 0.08 and 0.34 Å. The Se moves 0.21 Å relative to those neighbours.", "At a charge of −1 the defect can capture an electron from the conduction-band bottom, which frees 1.97 eV. The atoms then move, by 5.5 amu^½ Å in mass-weighted distance, and give 0.60 eV to phonons, so the emission peaks at 1.38 eV. Of that relaxation, 0.19 eV is the correction for the cell's size, mostly for the ions' polarisation beyond it. The motion and its forces are only those within the cell. By the forces that set off that motion, the phonons' mean energy is 15 meV, and so the Huang–Rhys factor is 40. That makes the band 0.22 eV wide at half its height in the cold, and 0.42 eV at 300 K. The two states' parabolas cross 0.79 eV up, which is the classical barrier to capture without light. Any error in HSE06's gap passes into these energies. Stiff modes rule the phonons' mean energy, so the Huang–Rhys factor is a lower bound. In our tests in GaN, this method's emission peaks were 0.15 to 0.9 eV too low.", "These further numbers aren't settled. A state at a charge of +1 isn't counted, since this method can't put a further, loosely held hole on the same footing as the trapped first one. If it is counted, then by r²SCAN+rVV10's own states, at +2, +1, 0, −1 and −2, without the trapped one, the metastable (+2/+1) lies 0.59 eV above the valence-band top. A carrier in a wide orbital is counted from its band edge there, and moves with it from r²SCAN to HSE06. The energy of so spread a hole depends on the cell. At its one k-point, the perfect crystal's highest filled level lies 0.11 eV below the valence-band top.", "These numbers aren't settled, and are only for information. Counted from the valence-band top, the runs put the level (0/−1) at 0.40 eV.", "With the Fermi level less than 1.57 eV below the conduction-band bottom its energy is below zero, so it would form until it had pushed the Fermi level back.", "The level (+2/0) lies inside r²SCAN's own valence band, and would leave the gap if it moved with that edge to HSE06's. At a charge of +2 it has in effect become Se on Zn's site beside a vacancy of Se. No barrier to that change was calculated, so a plain vacancy may persist, with other levels. Only the nearest neighbours are listed, so longer bonds may be left out. HSE06 often makes so wide a gap too narrow, by a few tenths of an eV or, in the widest, by over 2 eV, so levels may lie further from one edge or both than is given, and one just inside the true gap may be missed. The edges' error also passes into the formation energies of charged states, and of those with a shallow or localised carrier."]}, "run_times": {"this_property": ["Our DFT code, r²SCAN single point, 2 runs (12 atoms): 14 s (48 k-points) and 20 s (120 k-points) on 4 vCPUs (Intel Xeon).", "Our DFT code, r²SCAN single point with band energies (12 atoms, 48 k-points, bands at 52 k-points): 13 s on 16 vCPUs (Intel Xeon).", "Our DFT code, r²SCAN single point with band energies, 2 runs (12 atoms): 13 s (48 k-points, bands at 8 k-points) and 27 s (81 k-points, bands at 4 k-points) on 4 vCPUs (Intel Xeon).", "Our DFT code, HSE06 single point with band energies (12 atoms, 48 k-points, bands at 1 k-point): 2.8 min on 16 vCPUs (Intel Xeon).", "Our DFT code, r²SCAN DFPT Γ-point phonons, permittivity and Born charges with their ground state (12 atoms, 81 k-points, 768-point k-mesh for the field's response in a reduced basis): 26 min on 16 vCPUs (Intel Xeon).", "pydefect, finite-size charge corrections, 34 runs: 2 to 6 s each on 4 vCPUs, summing to 89 s.", "Its runs, timed or not, include those on the perfect crystal, and any on an element, but not those behind its hull of competing phases."]}}